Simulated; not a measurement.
{"formula": "C16H17N5O2", "space_group": "Cc", "property": "effective masses", "method": {"name": "r²SCAN+rVV10 without spin–orbit coupling or phonons, as the bare bands' conductivity masses, averaged over each edge's carriers at 300 K", "program": "The DFT code and BoltzTraP2 26.3.1"}, "notes": ["A carrier's mass is the harmonic mean over directions.", "The distance to the next band is the least at one k-point, among the states within 0.1 eV of the edge.", "A density-of-states mass gives the effective density of states at 300 K, and can lie under the conductivity mass where a band isn't parabolic.", "Values are capped at 50 mₑ. A heavier mass is only rough, and the interpolation's noise can make it far too light.", "Coordinates of k are in the reciprocal axes of the conventional cell.", "The remaining notes are on the crystal's structure and ground state.", "In a crystal of molecules, the gap in r²SCAN+rVV10 was typically 35 to 45% narrower than by G₀W₀ in our tests."], "values": {"electron_mass_mₑ": 8.6, "electron_masses_by_direction_mₑ": {"along b": 5.9, "at 8° from a": 8.4, "at 8° from the normal to the ab plane": 16}, "electron_density_of_states_mass_mₑ": 5.5, "effective_density_of_conduction_states_at_300_K_per_cm3": 3.2e+20, "conduction_bottom_at": "zone-boundary point k = (1, 0, 0)", "distance_to_the_next_conduction_band_eV": 0.0, "hole_mass_mₑ": 18, "hole_masses_by_direction_mₑ": {"along a": 10, "along b": 16, "normal to the ab plane": "over 50"}, "hole_density_of_states_mass_mₑ": 15, "effective_density_of_valence_states_at_300_K_per_cm3": 1.5e+21, "valence_top_at": "near k = (0, 0.4, 0)", "distance_to_the_next_valence_band_eV": 0.0}, "structure": {"cell": {"a": 18.307, "b": 4.709, "c": 16.681, "beta": 95.64}, "sites": [["C", "4a", 0, -0.0298, 0], ["C", "4a", 0.0124, 0.4041, 0.8328], ["C", "4a", 0.0523, 0.3833, 0.2877], ["C", "4a", 0.0649, 0.0268, 0.0556], ["C", "4a", 0.0812, 0.123, 0.6276], ["C", "4a", 0.1473, -0.0181, 0.1639], ["C", "4a", 0.1704, 0.1956, 0.1137], ["C", "4a", 0.2143, 0.0401, 0.3958], ["C", "4a", 0.2388, 0.3533, 0.1306], ["C", "4a", 0.2464, 0.1678, 0.4726], ["C", "4a", 0.3138, 0.097, 0.5173], ["C", "4a", 0.3207, 0.2741, 0.5825], ["C", "4a", 0.3639, 0.4134, 0.8746], ["C", "4a", 0.382, 0.2895, 0.647], ["C", "4a", 0.4289, 0.403, 0.3697], ["C", "4a", 0.4434, 0.2221, 0.3089], ["H", "4a", 0.055, 0.1778, 0.3182], ["H", "4a", 0.0477, 0.2901, 0.6484], ["H", "4a", 0.0246, 0.6515, 0.7278], ["H", "4a", 0.1086, 0.4508, 0.2817], ["H", "4a", 0.1227, 0.3564, 1.0024], ["H", "4a", 0.1582, 0.1132, 0.3817], ["H", "4a", 0.177, 0.084, 0.7199], ["H", "4a", 0.2139, 0.1914, 0.9003], ["H", "4a", 0.2464, 0.0982, 0.3462], ["H", "4a", 0.3248, 0.5423, 0.3225], ["H", "4a", 0.3534, 0.0608, 0.004], ["H", "4a", 0.3787, 0.1889, 0.8747], ["H", "4a", 0.3638, 0.2512, 0.7063], ["H", "4a", 0.338, 0.4538, 0.9296], ["H", "4a", 0.4221, 0.1282, 0.634], ["H", "4a", 0.4077, 0.1858, 0.2547], ["H", "4a", 0.4086, 0.4972, 0.6484], ["O", "4a", 0.2791, 0.3085, 0.1922], ["O", "4a", 0.4554, 0.2915, 0.0163], ["N", "4a", 0.0398, 0.3094, 0.9041], ["N", "4a", 0.1195, 0.2188, 0.0489], ["N", "4a", 0.2129, 0.3762, 0.5074], ["N", "4a", 0.2584, 0.4425, 0.5754], ["N", "4a", 0.4886, 0.3794, 0.4271]], "relaxed_in": "r²SCAN+rVV10", "starting_structure": "a measured one from the Crystallography Open Database"}, "ground_state": {"method": "r²SCAN+rVV10", "program": "dft", "energy_above_hull_meV_per_atom": 209, "magnetic_order": "none"}, "notes_on_the_results": {"notes": ["Holes, whose edge lies at a point near k = (0, 0.4, 0): 10.1 mₑ along a, 15.8 along b and 270 normal to the ab plane, with a harmonic mean of 18.1. Their density-of-states mass, with all bands and valleys, is 15.1 mₑ. At the edge's own wavevector, the next band lies 0.01 eV lower. Among the states within 0.1 eV of the edge, that vertical distance falls to zero.", "The remaining notes are on the crystal's structure and ground state.", "Its volume ends 8% smaller and its cell's c ends 8% shorter than in the measured structure from which it began. The calculation leaves out thermal and zero-point expansion."], "on_the_method": {"known_error": "We have no test on crystals of molecules or on bands as narrow as its electrons' and holes', whose masses depend strongly on the functional, and whose real carriers often hop as small polarons."}}, "run_times": {"this_property": ["r²SCAN+rVV10 single point with band energies, 4 runs (80 atoms, 15 k-points): from 16 s (bands at 28 k-points) to 5.3 min (bands at 320 k-points) on 16 vCPUs, summing to 8.7 min.", "BoltzTraP2, band interpolation and Boltzmann transport (80 atoms, 10 bands, 173 irreducible k-points): 3 s on 4 vCPUs (Intel Xeon).", "Together these used 2.3 vCPU-hours."]}}